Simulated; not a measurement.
{"formula": "Cs5TlBr6", "space_group": "C2/m", "property": "electric field gradients and quadrupole couplings", "method": {"name": "r²SCAN+rVV10", "program": "dft", "known_error": "In our tests on 74 crystals, 83 quadrupole couplings of various elements lay typically 10% from the measured ones, and within 25% four times in five, though small ones can be far off."}, "notes": ["The gradients are for atoms at rest. Vzz is the tensor's principal value of largest size. A coupling is the size of eQVzz/h, for the isotope's tabulated quadrupole moment Q (Stone, IAEA, INDC(NDS)-0833, 2021). A site's number counts its element's sites in the structure's order.", "Spin–orbit coupling is left out, which can move the gradients at and beside Tl. In our tests it moved some heavy elements' by next to nothing, and Bi's in Bi₂Se₃ by over half.", "We haven't compared a gradient at Tl with measurement, so the known error doesn't cover it.", "The remaining notes are on the crystal's structure and ground state.", "Without spin–orbit coupling, the gap in r²SCAN+rVV10 of a halide of Tl or Pb is typically about 10% too narrow.", "With spin–orbit coupling a gap in r²SCAN+rVV10 is usually too narrow, so it needn't be nearer the real one than the gap without."], "structure": {"cell": {"a": 8.716, "b": 15.089, "c": 8.706, "beta": 109.54}, "sites": [["Cs", "2a", 0, 0, 0], ["Cs", "4g", 0, 0.3295, 0], ["Cs", "4h", 0, 0.1654, 0.5], ["Tl", "2d", 0, 0.5, 0.5], ["Br", "4i", 0.2645, 0, 0.744], ["Br", "8j", 0.2384, 0.341, 0.7398]], "relaxed_in": "r²SCAN+rVV10", "starting_structure": "a calculated one from the Alexandria database"}, "values": {"sites": {"Cs1": {"Vzz_1e21_V_per_m2": -3.96, "asymmetry": 0.54, "isotope": "133Cs", "quadrupole_coupling_size_MHz": 0.328, "highest_NQR_line_MHz": 0.068}, "Cs2": {"Vzz_1e21_V_per_m2": -2.14, "asymmetry": 0.59, "isotope": "133Cs", "quadrupole_coupling_size_MHz": 0.178, "highest_NQR_line_MHz": 0.037}, "Cs3": {"Vzz_1e21_V_per_m2": 2.16, "asymmetry": 0.14, "isotope": "133Cs", "quadrupole_coupling_size_MHz": 0.179, "highest_NQR_line_MHz": 0.038}, "Tl": {"Vzz_1e21_V_per_m2": 0.43, "asymmetry": 0.52}, "Br1": {"Vzz_1e21_V_per_m2": 3.88, "asymmetry": 0.2, "Vzz_axis": "along its bonds to Cs and Tl", "isotope": "79Br", "quadrupole_coupling_size_MHz": 28.9, "highest_NQR_line_MHz": 14.6}, "Br2": {"Vzz_1e21_V_per_m2": 3.85, "asymmetry": 0.12, "Vzz_axis": "along its bonds to Cs and Tl", "isotope": "79Br", "quadrupole_coupling_size_MHz": 28.7, "highest_NQR_line_MHz": 14.4}}}, "ground_state": {"method": "r²SCAN+rVV10", "program": "dft", "energy_above_hull_meV_per_atom": 47, "magnetic_order": "none"}, "notes_on_the_results": {"notes": ["By Löwdin's projections, Br1's p orbital along the axis of Vzz holds 1.80 electrons, and the two across it 1.82 each on average; Br2's p orbital along the axis of Vzz holds 1.79 electrons, and the two across it 1.82 each on average. These counts move charge from anions to cations, so they compare only between sites with like neighbours, and to about 0.03 electron. In our tests an imbalance of under 0.2 electron followed the gradient poorly."]}, "run_times": {"this_property": ["r²SCAN+rVV10 single point with electric field gradients (12 atoms, 80 k-points): 21 s on 16 vCPUs (Intel Xeon).", "r²SCAN+rVV10 single point (12 atoms, 80 k-points): 15 s on 16 vCPUs (Intel Xeon).", "Together these used 9.6 vCPU-minutes."]}}